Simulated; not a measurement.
{"formula": "BaSn2P2", "space_group": "P4_2mc", "property": "refractive index and optical absorption", "method": {"name": "r²SCAN+rVV10 by independent particles, moved to HSE06's gap, without excitons, local fields, phonons or spin–orbit coupling", "program": "dft", "known_error": "In our tests on 54 crystals with direct gaps over 1.2 eV, it missed the refractive index measured below the gap by 3% on average, while Abbe numbers were about a quarter too high, and absorption near the edge was often only half the measured."}, "notes": ["The onsets share the error of HSE06's gap. In our tests on 150 semiconductors to which it gave 1 to 4 eV, HSE06 missed the measured gap by 0.3 eV on average, and was up to about 1 eV too narrow in ionic ones."], "caution": "Some of these results are doubtful; see the notes after them.", "structure": {"cell": {"a": 8.089, "c": 9.082}, "sites": [["Ba", "2a", 0, 0, 0], ["Ba", "2c", 0, 0.5, 0.0325], ["Sn", "4e", 0.1719, 0.5, 0.6298], ["Sn", "4e", 0.3236, 0.5, 0.3587], ["P", "8f", 0.2265, 0.2303, 0.759]], "relaxed_in": "r²SCAN+rVV10", "starting_structure": "a guess, made by putting other elements into another crystal's structure, and relaxing or resizing it with learned potentials"}, "values": {"refractive_index_at_long_wavelengths": 3.27, "electronic_permittivity": 10.7, "refractive_index_at_589_nm": 4.15, "refractive_index_at_589_nm_by_polarisation": {"across c": 4.27, "along c": 3.89}, "birefringence_at_long_wavelengths": 0.278, "birefringence_at_589_nm": 0.381, "abbe_number": null, "onset_of_direct_absorption_at_1_per_μm_eV": 1.68, "onset_above_band_gap_eV": 0.24, "onset_of_direct_absorption_at_10_per_μm_eV": 2.04, "direct_absorption_at_589_nm_per_μm": 13, "efficiency_of_an_ideal_solar_cell_0.5_μm_thick_by_direct_absorption_percent": 23.8}, "ground_state": {"method": "r²SCAN+rVV10", "program": "dft", "energy_above_hull_meV_per_atom": 55, "magnetic_order": "none"}, "notes_on_the_results": {"notes": ["Every transition is moved up by 0.41 eV, which makes the least direct gap 1.57 eV, as in HSE06. The band gap in HSE06 is 1.43 eV, and without phonons nothing is absorbed between the two.", "The transition across r²SCAN+rVV10's least direct gap, at Γ, is forbidden or nearly so: its Kane energy 2|p|²/m is under 0.01 eV. The first transition at that point whose mean Kane energy is 1 eV or more lies 0.49 eV higher.", "The polarisations' onsets lie close together: their spread, from where one reaches 1 per μm to where all do, is 0.08 eV.", "Up to 9 eV, the mean ε₂, smoothed by 0.1 eV, has a peak of 15 at 4.7 eV.", "Light of 589 nm lies above the direct gap, so the index there is the real part of a complex one, which we haven't tested and which can change fast with the wavelength. The mean index rises by 0.2259 from 656 to 486 nm, for an Abbe number of 13.9, which doesn't count, since the crystal absorbs at or near those wavelengths.", "Sunlight (AM1.5G) offers 31.5 mA/cm² above the band gap of 1.43 eV, of which a film 500 nm thick on a mirror, with no reflection at its front, absorbs 22.9 by direct transitions. With only the radiative loss of a perfect absorber with that gap, a film's efficiency would be 23.8%.", "Spin–orbit coupling, which is left out, narrows the band gap by 0.06 eV, but hardly changes the least direct one.", "The remaining notes are on the crystal's structure and ground state.", "Another structure of this formula, one from Alexandria in space group R-3m, lies 49 meV per atom below the crystal.", "At its size, the gap in r²SCAN+rVV10 is typically 20 to 40% too narrow, by our tests, and can be under half the real one."]}, "run_times": {"this_property": ["HSE06 single point with band energies (20 atoms, 32 k-points, bands at 3 k-points): 39 s on 32 vCPUs (Intel Xeon).", "r²SCAN+rVV10 single point with independent-particle optics (20 atoms, 36 k-points, 18-point k-mesh for the optics, 220 bands, k·p interpolation between the k-points): 3.1 min on 4 vCPUs (Intel Xeon).", "r²SCAN+rVV10 single point with independent-particle optics (20 atoms, 36 k-points, 1 k-point for the optics, 52 empty bands): 52 s on 4 vCPUs (AMD EPYC).", "Together these used 37 vCPU-minutes."]}}